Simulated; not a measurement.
{"formula": "SiC", "space_group": "P6_3mc", "property": "point defect", "of": {"defect": "C vacancy", "site": ["C", "2b", "1/3", "2/3", 0.2186]}, "method": {"name": "r²SCAN supercell at one k-point, searched from several starting structures in PBEsol, corrected for its size, and set against HSE06's band edges, with the energies of the states that are stable or nearly so from a larger supercell of 304 atoms", "program": "VASP 6.6.1, with our DFT code for the band edges and the permittivity, and pydefect 0.10.1 for the correction", "known_error": "Seven anion vacancies' levels were 0.6 eV from measured ones on average; formation energies were 0.5 eV off for Schottky and Frenkel pairs, nearly all in halides, and a like calculation of neutral oxygen vacancies was 0.8 eV off; those tests had no larger supercell."}, "notes": ["The remaining notes are on the crystal's structure and ground state.", "The gap in r²SCAN is typically 20 to 30% too narrow, by our tests."], "caution": "Some of these results are doubtful; see the notes after them.", "structure": {"cell": {"a": 3.079, "c": 20.137}, "sites": [["Si", "2a", 0, 0, 0], ["Si", "2b", "1/3", "2/3", 0.1249], ["Si", "2b", "1/3", "2/3", 0.3751], ["Si", "2b", "1/3", "2/3", 0.75], ["C", "2a", 0, 0, 0.0938], ["C", "2b", "1/3", "2/3", 0.2186], ["C", "2b", "1/3", "2/3", 0.4688], ["C", "2b", "1/3", "2/3", 0.844]], "relaxed_in": "r²SCAN", "starting_structure": "a measured one from the Crystallography Open Database"}, "values": {"host_band_gap_eV": 2.66, "stable_charges": [2, 1, 0], "transition_levels": [{"charges": "+2/+1", "above_valence_band_eV": 1.67, "below_conduction_band_eV": 0.98}, {"charges": "+1/0", "above_valence_band_eV": 1.91, "below_conduction_band_eV": 0.75}], "formation_energy_with_fermi_level_at_valence_band_top_eV": {"+2": 0.74, "+1": 2.42, "0": 4.33, "-1": 7.15, "-2": 9.98}, "formation_energy_with_fermi_level_in_mid_gap_eV": 3.4, "growth_for_these_energies": {"favours_the_defect": "most", "chemical_potentials_from_elements_at_0_K_eV": {"C": -0.6}, "in_equilibrium_with": ["elemental Si"]}, "opposite_growth": {"chemical_potentials_from_elements_at_0_K_eV": {"C": 0.0}, "in_equilibrium_with": ["elemental C"], "adds_to_formation_energy_eV": 0.6}, "unpaired_electrons": {"+2": 0, "+1": 1, "0": 0}, "capture_of_a_carrier": {"charge_before": 1, "captures": "hole", "zero_phonon_line_eV": 1.67, "relaxation_energy_eV": 0.55, "mean_phonon_energy_meV": 67, "huang_rhys_factor": 8.2, "classical_barrier_to_nonradiative_capture_eV": 0.57, "emission_peak_if_radiative_eV": 1.12, "emission_width_at_300_K_eV": 0.49}}, "ground_state": {"method": "r²SCAN", "program": "our DFT code", "energy_above_hull_meV_per_atom": 0, "magnetic_order": "none"}, "notes_on_the_results": {"notes": ["Charges from +4 to −2 were calculated, in a supercell of 144 atoms whose images lie 9.2 Å apart. There, at one mean-value k-point, away from Γ, VASP relaxed 54 defect structures with PBEsol, and then, with r²SCAN, the best at each charge that the defect held. A relaxation stops, often at its first step in the second functional, once it is predicted to gain under 4 meV more in the first or 8 meV in the second, and that gain is counted. One that runs out of steps may have up to 50 meV left. The size correction (after Kumagai and Oba) uses a static permittivity of 9.8 to 10.1 by axis. Each of three sites of C had its own search through the charges. The numbers here are for the site C2, on which the defect costs least in r²SCAN, to within 0.1 eV, in mid-gap. Of the four sites that C has, only three were calculated.", "Aligned by the mean electrostatic potential, HSE06's valence-band top lies 0.49 eV below r²SCAN's, and its conduction-band bottom 0.02 eV above r²SCAN's, whose gap is 2.14 eV with the supercell's settings. Unless it is said below, a deep level stays put while those edges move, so its depth changes by that edge's shift.", "With r²SCAN, VASP also relaxed the states that are stable or nearly so in a larger supercell, of 304 atoms whose images lie 13.4 Å apart, and corrected them likewise. That changed their energies by +0.23 eV at +2, +0.25 eV at +1, +0.23 eV at 0, +0.20 eV at −1 and +0.14 eV at −2. The results include those changes, while the structures, the relaxation that follows a capture and any other state's energy are the first cell's. Counting from the valence-band top, the first cell alone gave (+2/+1) at 1.65 eV; (+1/0) at 1.93 eV. A still larger cell might move the formation energy by up to as much again, either way.", "No negative state was found to be stable in the gap (though the crossing (0/−1) lies only 0.17 eV inside the conduction band).", "At a charge of +2, its 4 nearest Si (at first 1.89 Å away) move about 0.15 Å outwards. At a charge of +1, with one unpaired electron and 52% of the atoms' spin on three Si, its 4 nearest Si (at first 1.89 Å away) move about 0.05 Å outwards. At a charge of 0, its 4 nearest Si (at first 1.89 Å away) move about 0.05 Å inwards.", "At a charge of −2 it or the atoms near it can rearrange, but the best such structure that was found misses being stable by 0.34 eV where it comes nearest: its 4 nearest Si (at first 1.89 Å away) move by up to 0.6 Å inwards.", "At a charge of +1 the defect can capture a hole from the valence-band top, which frees 1.67 eV. The atoms then move, by 1.8 amu^½ Å in mass-weighted distance, and give 0.55 eV to phonons, so the emission peaks at 1.12 eV. Of that relaxation, 0.07 eV is the correction for the cell's size, mostly for the ions' polarisation beyond it. The motion and its forces are only those within the cell. By the forces that set off that motion, the phonons' mean energy is 67 meV, and so the Huang–Rhys factor is 8.2. That makes the band 0.45 eV wide at half its height in the cold, and 0.49 eV at 300 K. The two states' parabolas cross 0.57 eV up, which is the classical barrier to capture without light. Any error in HSE06's gap passes into these energies. Stiff modes rule the phonons' mean energy, so the Huang–Rhys factor is a lower bound. In our tests in GaN, this method's emission peaks were 0.15 to 0.9 eV too low.", "The levels on the other sites are only for information, and are from r²SCAN's energies in the first supercell, counted from HSE06's valence-band top. On C3 it costs 0.06 eV less in mid-gap, and has (+2/+1) at 1.73 eV; (+1/0) at 1.99 eV. On C4 it costs 0.04 eV more in mid-gap, and has (+2/+1) at 1.71 eV; (+1/0) at 2.00 eV.", "The charge +1 is stable by only 0.12 eV, which is within this method's error, so it may not be stable at all. An element's sites are numbered in the order in which the structure lists them. HSE06 often makes so wide a gap too narrow, by a few tenths of an eV or, in the widest, by over 2 eV, so levels may lie further from one edge or both than is given, and one just inside the true gap may be missed. The edges' error also passes into the formation energies of charged states, and of those with a shallow or localised carrier.", "The remaining notes are on the crystal's structure and ground state.", "One structure of this formula that might lie lower, SiC (a second form in space group R3m, with 98 atoms in its primitive cell), went uncalculated, so the energy above the hull may be too low."]}, "run_times": {"this_property": ["Our DFT code, r²SCAN single point (16 atoms, 128 k-points): 8 s on 4 vCPUs (AMD EPYC).", "Our DFT code, HSE06 single point (16 atoms, 128 k-points): 29 s on 16 vCPUs (AMD EPYC).", "Our DFT code, r²SCAN single point with band energies (16 atoms, 200 k-points, bands at 4 k-points): 8 s on 4 vCPUs (AMD EPYC).", "Our DFT code, r²SCAN DFPT Γ-point phonons, permittivity and Born charges with their ground state (16 atoms, 128 k-points, further k-points of its own for the field's response): 30 s on 16 vCPUs (AMD EPYC).", "pydefect, finite-size charge corrections, 63 runs: 2 to 5 s each on 4 vCPUs, summing to 3.1 min.", "Its runs, timed or not, include those on the perfect crystal, and any on an element, but not those behind its hull of competing phases."]}}